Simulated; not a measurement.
{"formula": "BaCuF6", "space_group": "R-3m", "property": "vacancy", "of": {"defect": "F vacancy", "charge": 0}, "method": {"name": "r²SCAN supercell, relaxed in a fixed cell", "program": "dft", "known_error": "In 25 pure metals the vacancy's energy was 0.3 eV from the measured one on average and up to 1.1 eV off; no alloy or metallic compound was checked, and of magnetic compounds only two oxides, whose O vacancies were 0.3 and 0.9 eV too high."}, "notes": ["The remaining notes are on the crystal's structure and ground state.", "Without a U, r²SCAN can turn an insulating oxide or halide with moments into a metal.", "r²SCAN can give a metal moments that are too large, or that the real one lacks, and can choose the wrong order."], "caution": "The crystal's structure or ground state is in some doubt; see the notes after the results.", "values": {"formation_energy_with_its_atom_put_in_its_element_eV": null, "element_as": null, "change_of_net_moment_muB": null}, "structure": {"cell": {"a": 7.373, "c": 6.968}, "sites": [["Ba", "3a", 0, 0, 0], ["Cu", "3b", 0, 0, 0.5], ["F", "18h", 0.114, 0.886, 0.6572]], "relaxed_in": "r²SCAN", "starting_structure": "a calculated one, made by putting other elements into a structure from the Materials Project or the Crystallography Open Database and relaxing it with the learned potential PET-OMat"}, "ground_state": {"method": "r²SCAN", "program": "dft", "energy_above_hull_meV_per_atom": 11, "magnetic_order": "ferromagnetic", "kind_of_order_is_decided_in_this_method": false}, "notes_on_the_results": {"notes": ["Its energy isn't settled. The crystal itself has a lower form, into which the defect lets it relax. With the atom put back, the supercell of 64 atoms relaxes to 7 meV per atom under the crystal, or 0.46 eV in all. There F has moved furthest, by 0.34 Å, and to within 0.1 Å the space group is P-1. In a metal, so small a gain may come from the sampling of k-points. In a supercell of 64 atoms that repeats every 9.7 Å, the calculation gave 0.84 eV for the vacancy, against F₂ molecules. The vacancy is set against the supercell relaxed without it, which lies 0.46 eV under the undistorted crystal. The cell's net moment changed by +1.00 μB. A lone vacancy's energy in this crystal may be very different, so nothing here counts as a value. A learned potential (PET-OMat) finds the crystal itself ready to distort, as DFT does, so DFT started from the undistorted crystal. Other minima weren't looked for, and one may be lower.", "The remaining notes are on the crystal's structure and ground state.", "The magnetic order is undecided, since the lowest states are too close to rank with confidence.", "The Cu ions lie on a symmetry axis and, by a rough count from the net moment, may have their d level partly filled. Uniform strains that split it led to no clearly lower state, but no run started from a Jahn–Teller distortion that alternates from ion to ion. So r²SCAN could have missed a gap that needs such a distortion, or an order of the orbitals or charges."]}, "run_times": {"this_property": ["The learned potential PET-OMat, relaxations of a supercell with a vacancy (63 atoms, 1 defect position): 82 s on 16 vCPUs (AMD EPYC).", "r²SCAN relaxation in a fixed cell, 2 runs (3×3×3 k-mesh, spin-polarised): 3.1 min (63 atoms, 11 steps) and 4.7 min (64 atoms, 15 steps) on 16 vCPUs (AMD EPYC).", "r²SCAN single point, 3 runs (spin-polarised): from 10 s (8 atoms, 1,280 k-points) to 9.3 min (64 atoms, 160 k-points) on 16 vCPUs (AMD EPYC), summing to 15 min.", "r²SCAN single point (8 atoms, 6×6×6 k-mesh, spin-polarised): 8 s on 4 vCPUs (AMD EPYC).", "Together these used 6.3 vCPU-hours.", "Its runs, timed or not, include those on the perfect crystal, but not any shared ones behind its element's energy."]}}